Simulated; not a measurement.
{"formula": "Ba6Pd2S", "space_group": "P2_1/c", "property": "plasma frequency and Fermi velocity", "method": {"name": "r²SCAN", "program": "The DFT code and BoltzTraP2 26.3.1", "known_error": "In our tests on 28 metals, its plasma frequencies missed the measured ones by 13% in the median and were mostly too high, most of all in the magnets Fe and FeSn, at 1.7 and 2.6 times the measured."}, "notes": ["BoltzTraP2 interpolated the bands from 4216 irreducible k-points. The sums over the Fermi surface are at 300 K, without spin–orbit coupling. The plasma frequency is Drude's, unscreened. All electrons are taken to have one mean free path λ, which isn't calculated. Correlations that make electrons heavier are left out."], "values": {"plasma_frequency_eV": 1.24, "rms_fermi_velocity_1e5_m_per_s": 1.95, "resistivity_times_mean_free_path_1e-16_ohm_m2": 65.9, "lowest_plasma_frequency_eV": 1.13, "highest_plasma_frequency_eV": 1.38, "resistivity_times_mean_free_path_along_best_axis_1e-16_ohm_m2": 54.9, "resistivity_times_mean_free_path_along_worst_axis_1e-16_ohm_m2": 76.7}, "structure": {"cell": {"a": 7.894, "b": 8.243, "c": 13.93, "beta": 120.03}, "sites": [["Ba", "4e", 0.0662, 0.083, 0.2328], ["Ba", "4e", 0.2811, 0.6872, 0.1021], ["Ba", "4e", 0.3861, 0.1819, 0.0589], ["Pd", "4e", 0.3286, 0.0966, 0.7961], ["S", "2a", 0, 0, 0]], "relaxed_in": "r²SCAN", "starting_structure": "a calculated one from the Alexandria database"}, "ground_state": {"method": "r²SCAN", "program": "dft", "energy_above_hull_meV_per_atom": 98, "magnetic_order": "none"}, "notes_on_the_results": {"notes": ["The plasma frequency is 1.38 eV at 18° from a, 1.20 along b and 1.13 at 18° from the normal to the ab plane, with a root mean square of 1.24. On their own k-mesh, these sums have 0.68 states per eV and atom at the Fermi level.", "The resistivity times λ is 54.9 × 10⁻¹⁶ Ω m² at 10° from [10−1], 70.1 along b and 76.7 at 24° from [101], with a harmonic mean of 65.9."]}, "run_times": {"this_property": ["r²SCAN single point with band energies, 16 runs (18 atoms, 60 k-points): from 37 s (bands at 33 k-points) to 4.0 min (bands at 843 k-points) on 16 vCPUs, summing to 36 min.", "BoltzTraP2, band interpolation and Boltzmann transport, 5 runs (18 atoms, 11 bands): from 2 s (33 irreducible k-points) to 12 s (1,504 irreducible k-points) on 4 vCPUs (AMD EPYC), summing to 21 s.", "BoltzTraP2, band interpolation and Boltzmann transport (18 atoms, 11 bands, 4,216 irreducible k-points): 60 s on 32 vCPUs (AMD EPYC).", "Together these used 10 vCPU-hours."]}}